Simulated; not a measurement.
{"formula": "Ta7Ir6B8", "space_group": "P6/m", "property": "orbital make-up of the electronic states", "method": {"name": "r²SCAN, with Löwdin's projections of the states", "program": "our DFT code", "known_error": "In our tests on 61 crystals, our DFT code and VASP agreed within 0.05 eV on a centre and 1 point on a share nine times in ten, but another choice of orbitals often changes a share by 10 to 60% of itself, and typically moves a centre by 0.1 eV, or by 0.3 for an early metal's d and 0.7 for a metal's p."}, "notes": ["Our DFT code projects the states on free atoms' orbitals, made orthogonal by Löwdin's method, and our own script averages over energy, so counts and shares are approximate.", "A shell's centre is the mean energy of the middle 80% of its filled states, over all its element's atoms, and its marks are the means around their 10% and 90% points. Its count includes its share of the bonds, so a formally empty shell has one too.", "Energies are from the Fermi level, and states are counted down to −12 eV, or −17 for Ta 5d and B 2p. A shell may have gaps between its marks, so its centre is a mean and needn't be a level. Weight in a distant band can pull a mark far out, and the centre too.", "Densities of states are of both spins, and are converged to about 5%, except beside narrow peaks and in dips. Those at the Fermi level are averaged over about 0.1 eV, so beside a steep edge they take in its tail.", "The rest of the states lies in shells that aren't named, such as most elements' outer s, or in no orbital, as between the atoms. Most metals' empty p shells aren't projected on, so their neighbours' counts and shares take in part of that weight.", "These states are calculated without spin–orbit coupling, which would split Ir 5d and Ta 5d."], "values": {"filled_shells": {"Ta 5d": {"electrons_per_atom": 3.9, "centre_eV": -4.0, "lower_mark_eV": -8.2, "upper_mark_eV": -0.8}, "Ir 5d": {"electrons_per_atom": 7.8, "centre_eV": -4.18, "lower_mark_eV": -7.0, "upper_mark_eV": -1.4}, "B 2p": {"electrons_per_atom": 2.6, "centre_eV": -5.51, "lower_mark_eV": -9.3, "upper_mark_eV": -2.2}}, "states_at_the_fermi_level_per_eV_per_atom": 0.34, "mean_states_per_eV_per_atom_in_ranges_from_the_fermi_level": {"−1.5 to 0 eV": 0.36, "−0.3 to 0 eV": 0.39, "0 to 0.3 eV": 0.31, "0 to 1.5 eV": 0.48}, "shares_at_the_fermi_level_percent": {"Ta 5d": 47, "Ir 5d": 38, "B 2p": 10, "the rest": 5}, "states_at_the_fermi_level_per_eV_per_atom_of_its_element": {"Ta 5d": 0.47, "Ir 5d": 0.44, "B 2p": 0.092}}, "structure": {"cell": {"a": 9.228, "c": 3.384}, "sites": [["Ta", "1a", 0, 0, 0], ["Ta", "6j", 0.0818, 0.3607, 0], ["Ir", "6k", 0.1542, 0.6407, 0.5], ["B", "2c", "1/3", "2/3", 0], ["B", "6k", 0.0683, 0.8428, 0.5]], "relaxed_in": "r²SCAN", "starting_structure": "a calculated one from the Materials Cloud three-dimensional crystals database, as copied in the data set Massive Atomic Diversity"}, "ground_state": {"method": "r²SCAN", "program": "our DFT code", "energy_above_hull_meV_per_atom": 68, "magnetic_order": "none"}, "notes_on_the_results": {"notes": ["Within 1.5 eV of the Fermi level the density of states, per eV and atom and averaged over about 0.1 eV, is highest (0.71) at +0.75 eV. Within 1.5 eV of the Fermi level it is lowest (0.29) at −1.40 eV."]}, "run_times": {"this_property": ["Our DFT code, r²SCAN single point with density of states (21 atoms, 275 k-points, 1,539-point k-mesh for the density of states): 31 s on 16 vCPUs (AMD EPYC)."]}}